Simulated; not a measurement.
{"formula": "Ag2VO(P2O7)", "space_group": "P2_1/c", "property": "infrared spectrum", "method": {"name": "r²SCAN+U (U = 1 eV on V), from the harmonic vibrations at Γ and the Born charges, with those charges from Berry phases, and with the electronic permittivity in HSE06", "program": "dft", "known_error": "In our tests of r²SCAN on 200 measured infrared and Raman lines of 41 crystals, half of the frequencies were within 1.6% and nine in ten within 7%, soft ones worst, but no intensity was compared with a measurement; none of those tests was on a magnet."}, "notes": ["In our tests HSE06's electronic permittivity was 5% below the measured one in MnO, and 7 to 25% below PBEsol+U's in four oxides.", "By symmetry, the optical modes are 39Ag + 39Bg, seen in Raman spectra alone; and 38Au + 37Bu, seen in infrared spectra alone.", "Only a few kinds of bond are examined in naming a mode's motion, so it may also stretch others.", "The magnetic order has less symmetry than the atoms, and the modes are averaged over its domains, so any splitting that it causes is left out.", "The lines are at their harmonic, transverse frequencies. Stability away from Γ wasn't calculated. Intensities are areas, averaged over directions and for a mole of the formula as it's written. A relative one has the largest as 100, and is null where symmetry forbids the line. Brackets give the direction of the field that is absorbed. Only the main shares of the kinetic energy are given.", "The remaining notes are on the crystal's structure and ground state.", "r²SCAN+U can choose the wrong magnetic order, or give one to a crystal that really has none.", "A U can give moments to a compound with one d electron that really has none, as it does the metal SrVO₃, and VO₂, whose ions really pair."], "caution": "The crystal's structure or ground state is in some doubt; see the notes after the results.", "structure": {"cell": {"a": 7.669, "b": 13.746, "c": 6.278, "beta": 99.32}, "sites": [["Ag", "4e", 0.0323, 0.1448, 0.4246], ["Ag", "4e", 0.45, 0.2096, 0.3507], ["V", "4e", 0.2752, 0.5776, 0.7341], ["P", "4e", 0.1381, 0.1265, 0.965], ["P", "4e", 0.328, 0.5209, 0.2509], ["O", "4e", 0.0366, 0.6405, 0.6873], ["O", "4e", 0.1307, 0.0531, 0.1436], ["O", "4e", 0.2157, 0.2235, 0.0487], ["O", "4e", 0.2175, 0.5415, 0.0301], ["O", "4e", 0.2781, 0.5911, 0.4179], ["O", "4e", 0.2766, 0.0866, 0.8161], ["O", "4e", 0.3954, 0.6728, 0.8174], ["O", "4e", 0.4759, 0.0195, 0.2589]], "relaxed_in": "r²SCAN+U (U = 1 eV on V)", "starting_structure": "a measured one from the Crystallography Open Database"}, "values": {"infrared_active_lines": 75, "strongest_line_cm-1": 1058, "its_intensity_km_per_mol": 1337, "total_intensity_km_per_mol": 10261, "highest_polar_longitudinal_frequency_cm-1": 1211, "lines": [{"frequency_cm-1": 28, "symmetry": "Au (∥ b)", "relative_intensity": 0, "raman_active": false, "kinetic_energy": "Ag 53%, O 24%"}, {"frequency_cm-1": 36, "symmetry": "Au (∥ b)", "relative_intensity": 0, "raman_active": false, "kinetic_energy": "Ag 67%, O 17%"}, {"frequency_cm-1": 38, "symmetry": "Ag", "relative_intensity": null, "raman_active": true, "kinetic_energy": "Ag 99%"}, {"frequency_cm-1": 39, "symmetry": "Bg", "relative_intensity": null, "raman_active": true, "kinetic_energy": "Ag 95%"}, {"frequency_cm-1": 43, "symmetry": "Bu (⊥ b)", "relative_intensity": 0, "raman_active": false, "kinetic_energy": "Ag 89%"}, {"frequency_cm-1": 50, "symmetry": "Ag", "relative_intensity": null, "raman_active": true, "kinetic_energy": "Ag 88%"}, {"frequency_cm-1": 50, "symmetry": "Bg", "relative_intensity": null, "raman_active": true, "kinetic_energy": "Ag 84%"}, {"frequency_cm-1": 54, "symmetry": "Au (∥ b)", "relative_intensity": 0, "raman_active": false, "kinetic_energy": "Ag 61%, O 21%"}, {"frequency_cm-1": 58, "symmetry": "Bu (⊥ b)", "relative_intensity": 0, "raman_active": false, "kinetic_energy": "Ag 91%"}, {"frequency_cm-1": 59, "symmetry": "Ag", "relative_intensity": null, "raman_active": true, "kinetic_energy": "Ag 96%"}, {"frequency_cm-1": 61, "symmetry": "Au (∥ b)", "relative_intensity": 1, "raman_active": false, "kinetic_energy": "Ag 84%"}, {"frequency_cm-1": 62, "symmetry": "Bu (⊥ b)", "relative_intensity": 0, "raman_active": false, "kinetic_energy": "Ag 88%"}, {"frequency_cm-1": 67, "symmetry": "Bg", "relative_intensity": null, "raman_active": true, "kinetic_energy": "Ag 94%"}, {"frequency_cm-1": 70, "symmetry": "Au (∥ b)", "relative_intensity": 0, "raman_active": false, "kinetic_energy": "Ag 89%"}, {"frequency_cm-1": 71, "symmetry": "Ag", "relative_intensity": null, "raman_active": true, "kinetic_energy": "Ag 83%"}, {"frequency_cm-1": 76, "symmetry": "Ag", "relative_intensity": null, "raman_active": true, "kinetic_energy": "Ag 80%"}, {"frequency_cm-1": 78, "symmetry": "Bg", "relative_intensity": null, "raman_active": true, "kinetic_energy": "Ag 92%"}, {"frequency_cm-1": 80, "symmetry": "Ag", "relative_intensity": null, "raman_active": true, "kinetic_energy": "Ag 76%, O 15%"}, {"frequency_cm-1": 87, "symmetry": "Bg", "relative_intensity": null, "raman_active": true, "kinetic_energy": "Ag 83%"}, {"frequency_cm-1": 88, "symmetry": "Bg", "relative_intensity": null, "raman_active": true, "kinetic_energy": "Ag 45%, O 38%"}, {"frequency_cm-1": 91, "symmetry": "Bu (⊥ b)", "relative_intensity": 0, "raman_active": false, "kinetic_energy": "Ag 39%, O 33%, P 16%"}, {"frequency_cm-1": 101, "symmetry": "Bu (⊥ b)", "relative_intensity": 0, "raman_active": false, "kinetic_energy": "Ag 57%, O 24%"}, {"frequency_cm-1": 105, "symmetry": "Bg", "relative_intensity": null, "raman_active": true, "kinetic_energy": "Ag 58%, O 36%"}, {"frequency_cm-1": 107, "symmetry": "Bu (⊥ b)", "relative_intensity": 3, "raman_active": false, "kinetic_energy": "Ag 54%, O 27%"}, {"frequency_cm-1": 108, "symmetry": "Au (∥ b)", "relative_intensity": 3, "raman_active": false, "kinetic_energy": "Ag 54%, O 30%"}, {"frequency_cm-1": 112, "symmetry": "Ag", "relative_intensity": null, "raman_active": true, "kinetic_energy": "O 64%, V 18%"}, {"frequency_cm-1": 114, "symmetry": "Bu (⊥ b)", "relative_intensity": 2, "raman_active": false, "kinetic_energy": "Ag 55%, O 25%"}, {"frequency_cm-1": 115, "symmetry": "Au (∥ b)", "relative_intensity": 2, "raman_active": false, "kinetic_energy": "Ag 49%, O 30%"}, {"frequency_cm-1": 123, "symmetry": "Bg", "relative_intensity": null, "raman_active": true, "kinetic_energy": "O 70%, V 17%"}, {"frequency_cm-1": 126, "symmetry": "Au (∥ b)", "relative_intensity": 0, "raman_active": false, "kinetic_energy": "Ag 69%, O 17%"}, {"frequency_cm-1": 134, "symmetry": "Ag", "relative_intensity": null, "raman_active": true, "kinetic_energy": "O 58%, Ag 23%"}, {"frequency_cm-1": 145, "symmetry": "Ag", "relative_intensity": null, "raman_active": true, "kinetic_energy": "O 70%, P 22%"}, {"frequency_cm-1": 149, "symmetry": "Bu (⊥ b)", "relative_intensity": 1, "raman_active": false, "kinetic_energy": "O 78%"}, {"frequency_cm-1": 151, "symmetry": "Au (∥ b)", "relative_intensity": 0, "raman_active": false, "kinetic_energy": "O 82%"}, {"frequency_cm-1": 156, "symmetry": "Ag", "relative_intensity": null, "raman_active": true, "kinetic_energy": "O 64%, P 22%"}, {"frequency_cm-1": 157, "symmetry": "Bg", "relative_intensity": null, "raman_active": true, "kinetic_energy": "O 66%, P 24%"}, {"frequency_cm-1": 171, "symmetry": "Ag", "relative_intensity": null, "raman_active": true, "kinetic_energy": "O 57%, V 27%"}, {"frequency_cm-1": 174, "symmetry": "Bg", "relative_intensity": null, "raman_active": true, "kinetic_energy": "O 49%, P 32%"}, {"frequency_cm-1": 176, "symmetry": "Bg", "relative_intensity": null, "raman_active": true, "kinetic_energy": "O 68%, V 21%"}, {"frequency_cm-1": 185, "symmetry": "Bu (⊥ b)", "relative_intensity": 0, "raman_active": false, "kinetic_energy": "O 87%"}, {"frequency_cm-1": 186, "symmetry": "Au (∥ b)", "relative_intensity": 0, "raman_active": false, "kinetic_energy": "O 86%"}, {"frequency_cm-1": 193, "symmetry": "Bu (⊥ b)", "relative_intensity": 0, "raman_active": false, "kinetic_energy": "O 80%"}, {"frequency_cm-1": 204, "symmetry": "Ag", "relative_intensity": null, "raman_active": true, "kinetic_energy": "O 72%, P 16%"}, {"frequency_cm-1": 205, "symmetry": "Bg", "relative_intensity": null, "raman_active": true, "kinetic_energy": "O 62%, P 20%"}, {"frequency_cm-1": 207, "symmetry": "Au (∥ b)", "relative_intensity": 1, "raman_active": false, "kinetic_energy": "O 80%"}, {"frequency_cm-1": 211, "symmetry": "Ag", "relative_intensity": null, "raman_active": true, "kinetic_energy": "O 66%"}, {"frequency_cm-1": 217, "symmetry": "Bg", "relative_intensity": null, "raman_active": true, "kinetic_energy": "O 69%"}, {"frequency_cm-1": 217, "symmetry": "Bu (⊥ b)", "relative_intensity": 2, "raman_active": false, "kinetic_energy": "O 86%"}, {"frequency_cm-1": 217, "symmetry": "Au (∥ b)", "relative_intensity": 0, "raman_active": false, "kinetic_energy": "O 95%"}, {"frequency_cm-1": 220, "symmetry": "Au (∥ b)", "relative_intensity": 0, "raman_active": false, "kinetic_energy": "O 77%, P 16%"}, {"frequency_cm-1": 226, "symmetry": "Bu (⊥ b)", "relative_intensity": 1, "raman_active": false, "kinetic_energy": "O 84%"}, {"frequency_cm-1": 227, "symmetry": "Ag", "relative_intensity": null, "raman_active": true, "kinetic_energy": "O 77%, P 16%"}, {"frequency_cm-1": 231, "symmetry": "Bg", "relative_intensity": null, "raman_active": true, "kinetic_energy": "O 76%"}, {"frequency_cm-1": 243, "symmetry": "Bg", "relative_intensity": null, "raman_active": true, "kinetic_energy": "O 71%, P 20%"}, {"frequency_cm-1": 247, "symmetry": "Au (∥ b)", "relative_intensity": 0, "raman_active": false, "kinetic_energy": "O 67%, V 20%"}, {"frequency_cm-1": 248, "symmetry": "Ag", "relative_intensity": null, "raman_active": true, "kinetic_energy": "O 71%, P 24%"}, {"frequency_cm-1": 248, "symmetry": "Bu (⊥ b)", "relative_intensity": 0, "raman_active": false, "kinetic_energy": "O 81%"}, {"frequency_cm-1": 256, "symmetry": "Ag", "relative_intensity": null, "raman_active": true, "kinetic_energy": "O 81%"}, {"frequency_cm-1": 258, "symmetry": "Bu (⊥ b)", "relative_intensity": 3, "raman_active": false, "kinetic_energy": "O 77%, V 15%"}, {"frequency_cm-1": 260, "symmetry": "Bg", "relative_intensity": null, "raman_active": true, "kinetic_energy": "O 86%"}, {"frequency_cm-1": 261, "symmetry": "Au (∥ b)", "relative_intensity": 2, "raman_active": false, "kinetic_energy": "O 64%, V 24%"}, {"frequency_cm-1": 274, "symmetry": "Ag", "relative_intensity": null, "raman_active": true, "kinetic_energy": "O 81%"}, {"frequency_cm-1": 274, "symmetry": "Au (∥ b)", "relative_intensity": 0, "raman_active": false, "kinetic_energy": "O 71%, V 18%"}, {"frequency_cm-1": 274, "symmetry": "Bu (⊥ b)", "relative_intensity": 0, "raman_active": false, "kinetic_energy": "O 78%"}, {"frequency_cm-1": 281, "symmetry": "Bu (⊥ b)", "relative_intensity": 7, "raman_active": false, "kinetic_energy": "O 54%, V 36%"}, {"frequency_cm-1": 285, "symmetry": "Bg", "relative_intensity": null, "raman_active": true, "kinetic_energy": "O 74%"}, {"frequency_cm-1": 295, "symmetry": "Ag", "relative_intensity": null, "raman_active": true, "kinetic_energy": "O 60%, V 34%"}, {"frequency_cm-1": 295, "symmetry": "Bg", "relative_intensity": null, "raman_active": true, "kinetic_energy": "O 61%, V 31%"}, {"frequency_cm-1": 296, "symmetry": "Au (∥ b)", "relative_intensity": 2, "raman_active": false, "kinetic_energy": "O 86%"}, {"frequency_cm-1": 312, "symmetry": "Ag", "relative_intensity": null, "raman_active": true, "kinetic_energy": "O 58%, V 39%"}, {"frequency_cm-1": 314, "symmetry": "Bg", "relative_intensity": null, "raman_active": true, "kinetic_energy": "O 68%, V 30%"}, {"frequency_cm-1": 316, "symmetry": "Au (∥ b)", "relative_intensity": 0, "raman_active": false, "kinetic_energy": "O 53%, V 40%"}, {"frequency_cm-1": 317, "symmetry": "Bu (⊥ b)", "relative_intensity": 23, "raman_active": false, "kinetic_energy": "O 53%, V 37%"}, {"frequency_cm-1": 326, "symmetry": "Bu (⊥ b)", "relative_intensity": 31, "raman_active": false, "kinetic_energy": "O 71%, V 23%"}, {"frequency_cm-1": 331, "symmetry": "Ag", "relative_intensity": null, "raman_active": true, "kinetic_energy": "O 58%, V 31%"}, {"frequency_cm-1": 332, "symmetry": "Au (∥ b)", "relative_intensity": 1, "raman_active": false, "kinetic_energy": "O 73%, V 21%"}, {"frequency_cm-1": 334, "symmetry": "Bg", "relative_intensity": null, "raman_active": true, "kinetic_energy": "O 63%, V 25%"}, {"frequency_cm-1": 343, "symmetry": "Ag", "relative_intensity": null, "raman_active": true, "kinetic_energy": "O 86%"}, {"frequency_cm-1": 347, "symmetry": "Bg", "relative_intensity": null, "raman_active": true, "kinetic_energy": "O 82%"}, {"frequency_cm-1": 348, "symmetry": "Au (∥ b)", "relative_intensity": 1, "raman_active": false, "kinetic_energy": "O 72%, V 18%"}, {"frequency_cm-1": 351, "symmetry": "Bu (⊥ b)", "relative_intensity": 15, "raman_active": false, "kinetic_energy": "O 70%, V 17%"}, {"frequency_cm-1": 368, "symmetry": "Ag", "relative_intensity": null, "raman_active": true, "kinetic_energy": "O 89%"}, {"frequency_cm-1": 370, "symmetry": "Bu (⊥ b)", "relative_intensity": 0, "raman_active": false, "kinetic_energy": "O 86%"}, {"frequency_cm-1": 370, "symmetry": "Au (∥ b)", "relative_intensity": 0, "raman_active": false, "kinetic_energy": "O 84%"}, {"frequency_cm-1": 371, "symmetry": "Bg", "relative_intensity": null, "raman_active": true, "kinetic_energy": "O 86%"}, {"frequency_cm-1": 381, "symmetry": "Ag", "relative_intensity": null, "raman_active": true, "kinetic_energy": "O 78%"}, {"frequency_cm-1": 388, "symmetry": "Bg", "relative_intensity": null, "raman_active": true, "kinetic_energy": "O 81%"}, {"frequency_cm-1": 393, "symmetry": "Bu (⊥ b)", "relative_intensity": 29, "raman_active": false, "kinetic_energy": "O 73%, V 23%"}, {"frequency_cm-1": 398, "symmetry": "Au (∥ b)", "relative_intensity": 0, "raman_active": false, "kinetic_energy": "O 76%, V 20%"}, {"frequency_cm-1": 418, "symmetry": "Bu (⊥ b)", "relative_intensity": 2, "raman_active": false, "kinetic_energy": "O 97%"}, {"frequency_cm-1": 425, "symmetry": "Ag", "relative_intensity": null, "raman_active": true, "kinetic_energy": "O 92%"}, {"frequency_cm-1": 427, "symmetry": "Au (∥ b)", "relative_intensity": 0, "raman_active": false, "kinetic_energy": "O 96%"}, {"frequency_cm-1": 431, "symmetry": "Bg", "relative_intensity": null, "raman_active": true, "kinetic_energy": "O 93%"}, {"frequency_cm-1": 478, "symmetry": "Au (∥ b)", "relative_intensity": 3, "raman_active": false, "kinetic_energy": "O 80%, P 19%"}, {"frequency_cm-1": 480, "symmetry": "Bu (⊥ b)", "relative_intensity": 8, "raman_active": false, "kinetic_energy": "O 79%, P 20%"}, {"frequency_cm-1": 485, "symmetry": "Bg", "relative_intensity": null, "raman_active": true, "kinetic_energy": "O 84%"}, {"frequency_cm-1": 485, "symmetry": "Ag", "relative_intensity": null, "raman_active": true, "kinetic_energy": "O 84%"}, {"frequency_cm-1": 497, "symmetry": "Au (∥ b)", "relative_intensity": 5, "raman_active": false, "kinetic_energy": "O 67%, P 27%"}, {"frequency_cm-1": 500, "symmetry": "Bu (⊥ b)", "relative_intensity": 2, "raman_active": false, "kinetic_energy": "O 67%, P 27%"}, {"frequency_cm-1": 513, "symmetry": "Bg", "relative_intensity": null, "raman_active": true, "kinetic_energy": "O 74%, P 23%"}, {"frequency_cm-1": 516, "symmetry": "Ag", "relative_intensity": null, "raman_active": true, "kinetic_energy": "O 75%, P 23%"}, {"frequency_cm-1": 533, "symmetry": "Ag", "relative_intensity": null, "raman_active": true, "kinetic_energy": "O 67%, P 31%"}, {"frequency_cm-1": 535, "symmetry": "Bg", "relative_intensity": null, "raman_active": true, "kinetic_energy": "O 66%, P 32%"}, {"frequency_cm-1": 541, "symmetry": "Au (∥ b)", "relative_intensity": 3, "raman_active": false, "kinetic_energy": "O 78%, P 20%"}, {"frequency_cm-1": 542, "symmetry": "Ag", "relative_intensity": null, "raman_active": true, "kinetic_energy": "O 75%, P 24%"}, {"frequency_cm-1": 542, "symmetry": "Bu (⊥ b)", "relative_intensity": 5, "raman_active": false, "kinetic_energy": "O 82%, P 16%"}, {"frequency_cm-1": 545, "symmetry": "Au (∥ b)", "relative_intensity": 24, "raman_active": false, "kinetic_energy": "O 64%, P 30%"}, {"frequency_cm-1": 546, "symmetry": "Bg", "relative_intensity": null, "raman_active": true, "kinetic_energy": "O 79%, P 20%"}, {"frequency_cm-1": 563, "symmetry": "Bu (⊥ b)", "relative_intensity": 32, "raman_active": false, "kinetic_energy": "O 67%, P 30%"}, {"frequency_cm-1": 574, "symmetry": "Au (∥ b)", "relative_intensity": 0, "raman_active": false, "kinetic_energy": "O 74%, P 24%"}, {"frequency_cm-1": 575, "symmetry": "Bu (⊥ b)", "relative_intensity": 5, "raman_active": false, "kinetic_energy": "O 70%, P 24%"}, {"frequency_cm-1": 589, "symmetry": "Bg", "relative_intensity": null, "raman_active": true, "kinetic_energy": "O 76%, P 19%"}, {"frequency_cm-1": 593, "symmetry": "Au (∥ b)", "relative_intensity": 1, "raman_active": false, "kinetic_energy": "O 73%, P 26%"}, {"frequency_cm-1": 594, "symmetry": "Ag", "relative_intensity": null, "raman_active": true, "kinetic_energy": "O 78%, P 21%"}, {"frequency_cm-1": 598, "symmetry": "Bg", "relative_intensity": null, "raman_active": true, "kinetic_energy": "O 73%, P 24%"}, {"frequency_cm-1": 598, "symmetry": "Bu (⊥ b)", "relative_intensity": 1, "raman_active": false, "kinetic_energy": "O 75%, P 24%"}, {"frequency_cm-1": 601, "symmetry": "Ag", "relative_intensity": null, "raman_active": true, "kinetic_energy": "O 72%, P 20%"}, {"frequency_cm-1": 724, "symmetry": "Au (∥ b)", "relative_intensity": 5, "raman_active": false, "kinetic_energy": "P 52%, O 48%"}, {"frequency_cm-1": 725, "symmetry": "Bg", "relative_intensity": null, "raman_active": true, "kinetic_energy": "P 52%, O 47%"}, {"frequency_cm-1": 726, "symmetry": "Ag", "relative_intensity": null, "raman_active": true, "kinetic_energy": "P 53%, O 47%"}, {"frequency_cm-1": 728, "symmetry": "Bu (⊥ b)", "relative_intensity": 6, "raman_active": false, "kinetic_energy": "O 50%, P 50%"}, {"frequency_cm-1": 877, "symmetry": "Au (∥ b)", "relative_intensity": 59, "raman_active": false, "kinetic_energy": "O 76%, V 23%"}, {"frequency_cm-1": 892, "symmetry": "Bg", "relative_intensity": null, "raman_active": true, "kinetic_energy": "O 77%, V 22%"}, {"frequency_cm-1": 897, "symmetry": "Ag", "relative_intensity": null, "raman_active": true, "kinetic_energy": "O 77%, V 21%"}, {"frequency_cm-1": 898, "symmetry": "Bu (⊥ b)", "relative_intensity": 25, "raman_active": false, "kinetic_energy": "O 78%, V 18%"}, {"frequency_cm-1": 920, "symmetry": "Bg", "relative_intensity": null, "raman_active": true, "kinetic_energy": "O 80%, P 20%", "motion": "stretches P–O"}, {"frequency_cm-1": 922, "symmetry": "Ag", "relative_intensity": null, "raman_active": true, "kinetic_energy": "O 79%, P 19%", "motion": "stretches P–O"}, {"frequency_cm-1": 924, "symmetry": "Au (∥ b)", "relative_intensity": 31, "raman_active": false, "kinetic_energy": "O 80%, P 20%", "motion": "stretches P–O"}, {"frequency_cm-1": 949, "symmetry": "Bu (⊥ b)", "relative_intensity": 73, "raman_active": false, "kinetic_energy": "O 77%, P 17%", "motion": "stretches P–O"}, {"frequency_cm-1": 1009, "symmetry": "Bg", "relative_intensity": null, "raman_active": true, "kinetic_energy": "O 98%", "motion": "stretches P–O"}, {"frequency_cm-1": 1010, "symmetry": "Ag", "relative_intensity": null, "raman_active": true, "kinetic_energy": "O 98%", "motion": "stretches P–O"}, {"frequency_cm-1": 1011, "symmetry": "Au (∥ b)", "relative_intensity": 7, "raman_active": false, "kinetic_energy": "O 98%", "motion": "stretches P–O"}, {"frequency_cm-1": 1014, "symmetry": "Bu (⊥ b)", "relative_intensity": 6, "raman_active": false, "kinetic_energy": "O 97%", "motion": "stretches P–O"}, {"frequency_cm-1": 1034, "symmetry": "Au (∥ b)", "relative_intensity": 8, "raman_active": false, "kinetic_energy": "O 72%, P 28%", "motion": "stretches P–O"}, {"frequency_cm-1": 1037, "symmetry": "Bu (⊥ b)", "relative_intensity": 56, "raman_active": false, "kinetic_energy": "O 70%, P 29%", "motion": "stretches P–O"}, {"frequency_cm-1": 1048, "symmetry": "Ag", "relative_intensity": null, "raman_active": true, "kinetic_energy": "O 78%, P 22%", "motion": "stretches P–O"}, {"frequency_cm-1": 1051, "symmetry": "Bg", "relative_intensity": null, "raman_active": true, "kinetic_energy": "O 78%, P 22%", "motion": "stretches P–O"}, {"frequency_cm-1": 1058, "symmetry": "Bu (⊥ b)", "relative_intensity": 100, "raman_active": false, "kinetic_energy": "O 68%, P 32%", "motion": "stretches P–O"}, {"frequency_cm-1": 1059, "symmetry": "Au (∥ b)", "relative_intensity": 4, "raman_active": false, "kinetic_energy": "O 68%, P 32%", "motion": "stretches P–O"}, {"frequency_cm-1": 1064, "symmetry": "Bg", "relative_intensity": null, "raman_active": true, "kinetic_energy": "O 62%, P 37%", "motion": "stretches P–O"}, {"frequency_cm-1": 1064, "symmetry": "Ag", "relative_intensity": null, "raman_active": true, "kinetic_energy": "O 60%, P 40%", "motion": "stretches P–O"}, {"frequency_cm-1": 1074, "symmetry": "Bg", "relative_intensity": null, "raman_active": true, "kinetic_energy": "O 59%, P 40%", "motion": "stretches P–O"}, {"frequency_cm-1": 1074, "symmetry": "Ag", "relative_intensity": null, "raman_active": true, "kinetic_energy": "O 62%, P 38%", "motion": "stretches P–O"}, {"frequency_cm-1": 1077, "symmetry": "Au (∥ b)", "relative_intensity": 20, "raman_active": false, "kinetic_energy": "O 58%, P 42%", "motion": "stretches P–O"}, {"frequency_cm-1": 1082, "symmetry": "Bu (⊥ b)", "relative_intensity": 56, "raman_active": false, "kinetic_energy": "O 59%, P 41%", "motion": "stretches P–O"}, {"frequency_cm-1": 1093, "symmetry": "Au (∥ b)", "relative_intensity": 19, "raman_active": false, "kinetic_energy": "O 58%, P 42%", "motion": "stretches P–O"}, {"frequency_cm-1": 1107, "symmetry": "Bu (⊥ b)", "relative_intensity": 2, "raman_active": false, "kinetic_energy": "O 58%, P 42%", "motion": "stretches P–O"}, {"frequency_cm-1": 1108, "symmetry": "Ag", "relative_intensity": null, "raman_active": true, "kinetic_energy": "O 58%, P 41%", "motion": "stretches P–O"}, {"frequency_cm-1": 1108, "symmetry": "Bg", "relative_intensity": null, "raman_active": true, "kinetic_energy": "O 58%, P 42%", "motion": "stretches P–O"}, {"frequency_cm-1": 1119, "symmetry": "Ag", "relative_intensity": null, "raman_active": true, "kinetic_energy": "O 56%, P 44%", "motion": "stretches P–O"}, {"frequency_cm-1": 1128, "symmetry": "Bg", "relative_intensity": null, "raman_active": true, "kinetic_energy": "O 56%, P 44%", "motion": "stretches P–O"}, {"frequency_cm-1": 1158, "symmetry": "Au (∥ b)", "relative_intensity": 28, "raman_active": false, "kinetic_energy": "O 61%, P 39%", "motion": "stretches P–O"}, {"frequency_cm-1": 1180, "symmetry": "Bu (⊥ b)", "relative_intensity": 33, "raman_active": false, "kinetic_energy": "O 60%, P 40%", "motion": "stretches P–O"}]}, "ground_state": {"method": "r²SCAN+U", "program": "dft", "energy_above_hull_meV_per_atom": 0, "magnetic_order": "ferrimagnetic", "kind_of_order_is_decided_in_this_method": false}, "notes_on_the_results": {"notes": ["The Born charges, as means over directions and each element's atoms, are 1.33 for Ag, 4.20 for V, 3.93 for P and −1.84 for O. A line's dipole needn't follow from the mean Born charges, since their principal values run from 1.03 to 1.64 for Ag and from −3.52 to −0.81 for O.", "The remaining notes are on the crystal's structure and ground state.", "The magnetic order is undecided, since the lowest states are too close to rank with confidence.", "The gap depends on the order: in r²SCAN+U and on the same k-points, another state, with opposed spins and no net moment, has a gap that is 0.18 eV wider."]}, "run_times": {"this_property": ["r²SCAN+U finite-difference Γ-point phonons with their ground state (52 atoms, 24 k-points, spin-polarised): 5.2 h on 16 vCPUs (Intel Xeon).", "r²SCAN+U single point with Berry-phase polarisation, 313 runs (52 atoms, 60 k-points, spin-polarised): 62 s to 7.4 min each on 16 vCPUs, summing to 13 h.", "HSE06 single point (52 atoms, 8 k-points, spin-polarised): 22 min on 16 vCPUs (Intel Xeon).", "HSE06 DFPT permittivity and Born charges with their ground state (52 atoms, 8 k-points, further k-points of its own for the field's response, spin-polarised): 22 min on 32 vCPUs (AMD EPYC).", "Together these used 311 vCPU-hours."]}}